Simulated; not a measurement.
{"formula": "CaF2", "space_group": "Fm-3m", "property": "relaxed structure and ground state", "method": {"name": "MS2", "program": "VASP 6.6.1", "in_general": "The crystal is relaxed with density functional theory in VASP, a plane-wave PAW code, using MS2, a meta-GGA functional, with spin. DFT starts from a learned potential's guess (PET-MAD or PET-OMat) where that lies near the starting structure, and from the starting structure too where the guess goes far. A few collinear magnetic orders are tried wherever a moment survives, and the relaxation keeps the starting symmetry unless such an order lowers it. All this is at 0 K, for perfectly ordered crystals, without zero-point energy, spin–orbit coupling, a Hubbard U or long-range dispersion forces. VASP gives the energies, forces and stresses, and our own optimiser moves the atoms and the cell, with the stress corrected for the finite cutoff. In our tests, runs on one structure settled in states up to 0.17 eV per atom apart, and volumes were up to 8% too small."}, "values": {"volume_Å3_per_atom": 13.48, "density_g_per_cm3": 3.21, "formation_energy_eV_per_atom": -3.936, "band_gap_eV": 7.65, "least_direct_gap_eV": 7.9, "magnetic_order": "none"}, "structure": {"cell": {"a": 5.448}, "sites": [["Ca", "4a", 0, 0, 0], ["F", "8c", 0.25, 0.25, 0.25]], "relaxed_in": "MS2", "starting_structure": "a measured one from the Crystallography Open Database", "before_relaxation": {"space_group": "Fm-3m", "cell": {"a": 5.463}, "sites": [["Ca", "4a", 0, 0, 0], ["F", "8c", 0.25, 0.25, 0.25]]}}, "measured": ["Measured at 298 K: a = 5.463 Å (Schreyer et al., Journal of Applied Crystallography, 2014; COD 2300449). The relaxed volume is 0.8% smaller."], "notes_on_the_results": {"notes": ["Relaxed CaF₂: space group Fm-3m, 3 atoms in the primitive cell, 13.48 Å³ per atom, 3.21 g/cm³", "Neighbours: Ca has 8 F at 2.36 Å [CaF₈ cube]. F has 4 Ca at 2.36 Å. The shortest Ca–Ca distance is 3.85 Å.", "Formation energy: −3.936 eV per atom, from fcc Ca (space group Fm-3m) and F₂ molecules.", "Magnetism: no moments survive from a start with parallel spins.", "Band gap (MS2): 7.65 eV, indirect, from X to Γ. The least direct gap is 7.90 eV, at Γ."]}, "run_times": {"this_calculation": ["VASP, MS2 single point, 2 runs (3 atoms): 22 s (8×8×8 k-mesh) and 25 s (5×5×5 k-mesh, spin-polarised, light settings) on 4 vCPUs (AMD EPYC).", "The learned potential PET-OMat, finite-difference Hessian to precondition DFT's relaxation (3 atoms): 9 s on 4 vCPUs (AMD EPYC).", "VASP, MS2 relaxation (3 atoms, 5×5×5 k-mesh, 3 steps): 39 s on 4 vCPUs (AMD EPYC).", "VASP, MS2 single point with band energies (3 atoms, 6×6×6 k-mesh, bands at 80 k-points): 55 s on 4 vCPUs (AMD EPYC).", "Together these used 10 vCPU-minutes."]}}